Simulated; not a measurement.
{"formula": "TaMo3B2C2", "space_group": "Amm2", "property": "surface energy and work function", "of": {"face": "(0 0 1)", "terminations": ["C, with Mo at 0.14 Å beneath it as cut", "C, with Ta at 0.15 Å beneath it as cut"]}, "method": {"name": "r²SCAN on a slab", "program": "dft", "known_error": "In our r²SCAN tests, work functions were 0.2 eV too low on average and up to 0.7 (37 faces of 16 crystals), and five elements' mean surface energies within 21% of measurement; compounds' are untested."}, "notes": ["The surface stress is rough: in our test on one face of a metal, it went from 0.8 to 1.9 N/m with the mesh and the thickness.", "The cut breaks 41.5 Ta–Mo (3.20 Å), 10.4 Mo–C (2.19 Å) and 10.4 Ta–C (2.19 Å) bonds per nm², for the two new faces together.", "The slab's two sides differ, so its energy and stress are their means, and any pair of numbers is in the order of the terminations.", "The slab is bare and stoichiometric. A learned potential (PET-OMat) chose its cut and starting positions, from which r²SCAN relaxed it, with its middle held. A reconstruction may have been missed, and no other thickness was tried.", "The values leave out spin–orbit coupling."], "structure": {"cell": {"a": 3.093, "b": 3.117, "c": 17.464}, "sites": [["Ta", "2a", 0, 0, 0], ["Mo", "2a", 0, 0, 0.244], ["Mo", "2b", 0.5, 0, 0.3847], ["Mo", "2b", 0.5, 0, 0.6336], ["B", "2a", 0, 0, 0.8452], ["B", "2b", 0.5, 0, 0.7871], ["C", "2a", 0, 0, 0.1256], ["C", "2b", 0.5, 0, 0.5084]], "relaxed_in": "r²SCAN", "starting_structure": "a calculated one from the Materials Project", "slab": {"atoms": 16, "thickness_A": 17.5, "surface_cell": {"a": 3.09, "b": 3.12, "gamma": 90.0}}}, "values": {"mean_surface_energy_J_per_m2": 2.09, "work_function_eV": [4.09, 3.47], "mean_tensile_surface_stress_averaged_over_directions_N_per_m": 5.4, "outer_atoms_move_out_from_slab_middle_A": [{"C": 0.02}, {"C": 0.04}]}, "ground_state": {"method": "r²SCAN", "program": "dft", "energy_above_hull_meV_per_atom": 34, "magnetic_order": "none"}, "run_times": {"this_property": ["The learned potential PET-OMat, first guess at the structure, which DFT may not use (8 atoms): 8 s on 4 vCPUs (Intel Xeon).", "The learned potential PET-OMat, screening and relaxations of candidate slabs, 3 runs (at most 112 atoms): from 26 s (1 face) to 2.8 min (15 faces) on 16 vCPUs (AMD EPYC), summing to 4.5 min.", "r²SCAN relaxation in a fixed cell, 4 runs (cell with vacuum): from 11 s (16 atoms, 144 k-points, 5 steps) to 68 s (32 atoms, 60 k-points, 6 steps) on 16 vCPUs, summing to 3.4 min.", "r²SCAN single point, 6 runs: from 26 s (8 atoms, 2,646 k-points) to 3.1 min (32 atoms, 126 k-points, cell with vacuum) on 16 vCPUs (Intel Xeon), summing to 6.8 min.", "r²SCAN single point (8 atoms, 2,592 k-points): 89 s on 4 vCPUs (Intel Xeon 6975P-C).", "Together these used 4.0 vCPU-hours.", "These runs were for 4 cuts of its faces together."]}}